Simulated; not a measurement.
{"formula": "RbMnCl2F", "space_group": "P4/mmm", "property": "refractive index and optical absorption", "method": {"name": "r²SCAN+U by independent particles, moved to HSE06's gap, without excitons, local fields, phonons or spin–orbit coupling", "program": "dft", "known_error": "We have no test on magnets, and in our tests on 54 other crystals with direct gaps over 1.2 eV, it missed the refractive index measured below the gap by 3% on average."}, "notes": ["In a magnet one shift for all transitions is crude, and those within an ion's own shell, which colour many such crystals, are missing.", "The onsets share the error of HSE06's gap. We have no test on such salts of divalent manganese, and in our tests on ten ionic halides without moments, to which it gave 4 to 6 eV, HSE06 was 1.1 to 2.6 eV narrower than the measured band gap.", "The remaining notes are on the crystal's structure and ground state.", "In our tests on five chlorides and bromides, the gap in r²SCAN with a U was up to 1.5 eV too narrow. We have tested no fluoride, whose gap may be several eV too narrow.", "r²SCAN+U can choose the wrong magnetic order, or give one to a crystal that really has none."], "values": {"refractive_index_at_long_wavelengths": 1.68, "electronic_permittivity": 2.81, "refractive_index_at_589_nm": 1.7, "refractive_index_at_589_nm_by_polarisation": {"across c": 1.73, "along c": 1.64}, "birefringence_at_long_wavelengths": 0.079, "birefringence_at_589_nm": 0.086, "abbe_number": 46, "onset_of_direct_absorption_at_1_per_μm_eV": 5.99, "onset_above_band_gap_eV": 0.46, "onset_of_direct_absorption_at_10_per_μm_eV": 6.26, "direct_absorption_at_589_nm_per_μm": 0, "efficiency_of_an_ideal_solar_cell_0.5_μm_thick_by_direct_absorption_percent": 0.0}, "structure": {"cell": {"a": 5.211, "c": 4.121}, "sites": [["Rb", "1a", 0, 0, 0], ["Mn", "1d", 0.5, 0.5, 0.5], ["Cl", "2e", 0, 0.5, 0.5], ["F", "1c", 0.5, 0.5, 0]], "relaxed_in": "r²SCAN+U (U = 1.7 eV on Mn)", "starting_structure": "a calculated one from the Alexandria database"}, "ground_state": {"method": "r²SCAN+U", "program": "dft", "energy_above_hull_meV_per_atom": 14, "magnetic_order": "antiferromagnetic"}, "notes_on_the_results": {"notes": ["Every transition is moved up by 0.86 eV, which makes the least direct gap 5.69 eV, as in HSE06. The band gap in HSE06 is 5.53 eV, and without phonons nothing is absorbed between the two.", "The transition across r²SCAN+U's least direct gap is forbidden or nearly so: its Kane energy 2|p|²/m is under 0.01 eV. The first transition at that point whose mean Kane energy is 1 eV or more lies 1.08 eV higher.", "Direct absorption that is under 1 per μm, but can still matter in a thick piece, begins at the least direct gap of 5.69 eV.", "Some polarisation reaches 1 per μm at 5.98 eV, and at 6.19 eV all of them do, a spread of 0.21 eV. By axis, it is first reached at 5.98 eV across c and 6.19 eV along c.", "Up to 13 eV, the mean ε₂, smoothed by 0.1 eV, has peaks of 1.9 at 6.8 eV, 2.5 at 7.4 eV, 3.4 at 10.8 eV and 3.6 at 11.6 eV."]}, "run_times": {"this_property": ["HSE06 single point with band energies (10 atoms, 3×3×3 k-mesh, bands at 4 k-points, spin-polarised): 23 s on 16 vCPUs (AMD EPYC).", "r²SCAN+U single point with independent-particle optics (10 atoms, 192 k-points, 48-point k-mesh for the optics, 98 bands, k·p interpolation between the k-points, spin-polarised): 2.3 min on 4 vCPUs (Intel Xeon).", "r²SCAN+U single point with independent-particle optics (10 atoms, 192 k-points, 1 k-point for the optics, 35 empty bands, spin-polarised): 41 s on 4 vCPUs (Intel Xeon).", "Together these used 18 vCPU-minutes."]}}